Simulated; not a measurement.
{"formula": "NiS", "space_group": "P6_3/m", "property": "plasma frequency and Fermi velocity", "method": {"name": "r²SCAN", "program": "The DFT code and BoltzTraP2 26.3.1", "known_error": "In our tests on 28 metals, its plasma frequencies missed the measured ones by 13% in the median and were mostly too high, most of all in the magnets Fe and FeSn, at 1.7 and 2.6 times the measured."}, "notes": ["BoltzTraP2 interpolated the bands from 798 irreducible k-points. The sums over the Fermi surface are at 300 K, without spin–orbit coupling. The plasma frequency is Drude's, unscreened. All electrons are taken to have one mean free path λ, which isn't calculated. Correlations that make electrons heavier are left out."], "structure": {"cell": {"a": 8.347, "c": 3.616}, "sites": [["Ni", "6h", 0.0465, 0.423, 0.25], ["S", "6h", 0.1126, 0.7084, 0.25]], "relaxed_in": "r²SCAN", "starting_structure": "a calculated one from the Alexandria database"}, "values": {"plasma_frequency_eV": 3.02, "rms_fermi_velocity_1e5_m_per_s": 3.66, "resistivity_times_mean_free_path_1e-16_ohm_m2": 20.5, "lowest_plasma_frequency_eV": 2.43, "highest_plasma_frequency_eV": 3.93, "resistivity_times_mean_free_path_along_best_axis_1e-16_ohm_m2": 11.6, "resistivity_times_mean_free_path_along_worst_axis_1e-16_ohm_m2": 33.2}, "ground_state": {"method": "r²SCAN", "program": "dft", "energy_above_hull_meV_per_atom": 54, "magnetic_order": "none"}, "notes_on_the_results": {"notes": ["The plasma frequency is 2.43 eV in the ab plane and 3.93 along c, with a root mean square of 3.02. On their own k-mesh, these sums have 0.47 states per eV and atom at the Fermi level.", "The resistivity times λ is 33.2 × 10⁻¹⁶ Ω m² in the ab plane and 11.6 along c, with a harmonic mean of 20.5.", "The remaining notes are on the crystal's structure and ground state.", "The crystal lies 54 meV per atom above another structure of this formula, a measured one (COD 9009240) in space group P6_3/mmc."]}, "run_times": {"this_property": ["r²SCAN single point with band energies, 7 runs (12 atoms, 275 k-points): from 6 s (bands at 56 k-points) to 22 s (bands at 798 k-points) on 16 vCPUs (AMD EPYC), summing to 96 s.", "BoltzTraP2, band interpolation and Boltzmann transport, 4 runs (12 atoms): from 3 s (9 bands, 56 irreducible k-points) to 8 s (11 bands, 798 irreducible k-points) on 4 vCPUs (AMD EPYC), summing to 18 s.", "Together these used 27 vCPU-minutes."]}}